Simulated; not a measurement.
{"formula": "Er2CuGe4O12", "space_group": "P-1", "property": "orbital make-up of the electronic states", "method": {"name": "r²SCAN+U (U = 3 eV on Cu), with Löwdin's projections of the states", "program": "our DFT code", "known_error": "In our tests on eleven compounds of Cr to Ni, VASP's U, which acts on other orbitals than our DFT code's, gave the d states 1 to 9 points more of the valence edge, in one made the lowest empty state another band's, and moved the d states' centre up by up to 0.4 eV and the anion's p down by up to 0.6 in the five where those were compared, while another choice of orbitals often changes a share by 10 to 60% of itself."}, "notes": ["Our DFT code projects the states on free atoms' orbitals, made orthogonal by Löwdin's method, and our own script averages over energy, so counts and shares are approximate.", "A shell's centre is the mean energy of the middle 80% of its filled states, over all its element's atoms, and its marks are the means around their 10% and 90% points. Its count includes its share of the bonds, so a formally empty shell has one too.", "What a shell has below the lowest energy that is counted, as in the 2s bands of N, O and F, is left out, so its count can be short.", "Energies are from the valence-band top, and states are counted down to −12 eV, or −17 for Ge 4s. A shell may have gaps between its marks, so its centre is a mean and needn't be a level. Weight in a distant band can pull a mark far out, and the centre too.", "The U lowers the filled states of the shell that it acts on and raises the empty ones, so these figures depend on its size.", "The shares of the highest filled and the lowest empty state are means over any states that are degenerate with them. Those within 0.3 eV can differ, since a flatter band nearby can outweigh that state.", "The rest of the states lies in shells that aren't named, such as most elements' outer s, or in no orbital, as between the atoms. Most metals' empty p shells aren't projected on, so their neighbours' counts and shares take in part of that weight.", "The d shell of Er is wide enough to take in part of the neighbours' states, so its weight in the filled states can be too high.", "The remaining notes are on the crystal's structure and ground state.", "Er is calculated as trivalent, with its 4f electrons held in the core, so their moment and levels are left out. Its PAW file is pslibrary's, regenerated with an added f projector that was set by agreement with VASP.", "In our tests on ten oxides and oxychlorides of divalent Cu, the gap in r²SCAN with a U missed measured ones by 0.4 eV on average, and was from 1.0 too narrow to 0.4 too wide.", "r²SCAN+U can choose the wrong magnetic order, or give one to a crystal that really has none."], "caution": "The crystal's structure or ground state is in some doubt; see the notes after the results.", "structure": {"cell": {"a": 4.924, "b": 7.135, "c": 7.848, "alpha": 66.56, "beta": 87.38, "gamma": 77.67}, "sites": [["Er", "2i", 0.0465, 0.7687, 0.4533], ["Cu", "1a", 0, 0, 0], ["Ge", "2i", 0.4199, 0.3811, 0.793], ["Ge", "2i", 0.4614, 0.164, 0.2245], ["O", "2i", 0.2174, 0.4236, 0.6018], ["O", "2i", 0.2259, 0.065, 0.3904], ["O", "2i", 0.2479, 0.0109, 0.7955], ["O", "2i", 0.2527, 0.7733, 0.1949], ["O", "2i", 0.2671, 0.2998, 0.01], ["O", "2i", 0.4089, 0.6565, 0.7138]], "relaxed_in": "r²SCAN+U (U = 3 eV on Cu)", "starting_structure": "a measured one from the Crystallography Open Database"}, "values": {"filled_shells": {"Er 5d": {"electrons_per_atom": 1.1, "centre_eV": -2.85, "lower_mark_eV": -5.3, "upper_mark_eV": -1.2}, "Cu 3d": {"electrons_per_atom": 9.2, "centre_eV": -3.01, "lower_mark_eV": -5.1, "upper_mark_eV": -1.0}, "Ge 4s": {"electrons_per_atom": 0.5, "centre_eV": -7.39, "lower_mark_eV": -8.6, "upper_mark_eV": -4.5}, "Ge 4p": {"electrons_per_atom": 1.0, "centre_eV": -4.25, "lower_mark_eV": -6.2, "upper_mark_eV": -2.2}, "O 2p": {"electrons_per_atom": 5.0, "centre_eV": -2.5, "lower_mark_eV": -5.7, "upper_mark_eV": -0.8}}, "shares_within_0.3_eV_of_the_valence_band_top_percent": {"O 2p": 78, "Cu 3d": 16, "Er 5d": 1, "Ge 4p": 1, "the rest": 4}, "shares_within_0.3_eV_of_the_conduction_band_bottom_percent": {"Cu 3d": 68, "O 2p": 22, "Ge 4p": 2, "Ge 4s": 1, "Er 5d": 1, "the rest": 6}, "shares_of_the_highest_filled_state_percent": {"O 2p": 79, "Cu 3d": 16, "Er 5d": 1, "Ge 4p": 1, "the rest": 3}, "shares_of_the_lowest_empty_state_percent": {"Cu 3d": 68, "O 2p": 19, "Ge 4p": 2, "Ge 4s": 2, "Er 5d": 1, "the rest": 7}, "other_spins_edge_below_the_valence_band_top_eV": 0.16, "other_spins_edge_above_the_conduction_band_bottom_eV": 1.11, "top_and_bottom_have_opposite_spins": true}, "ground_state": {"method": "r²SCAN+U", "program": "our DFT code", "energy_above_hull_meV_per_atom": 23, "magnetic_order_without_4f_moments": "ferromagnetic", "kind_of_order_is_decided_in_this_method": false}, "notes_on_the_results": {"notes": ["The remaining notes are on the crystal's structure and ground state.", "The magnetic order is undecided, since the lowest states are too close to rank with confidence.", "The gap depends on the order: in r²SCAN+U and on the same k-points, another state, with opposed spins and no net moment, has a gap that is 0.11 eV wider.", "The electrons with a U may settle in several states, and this is the lowest that a search found in this cell."]}, "run_times": {"this_property": ["Our DFT code, r²SCAN+U single point with density of states (19 atoms, 80 k-points, 864-point k-mesh for the density of states, spin-polarised): 2.6 min on 16 vCPUs (AMD EPYC)."]}}